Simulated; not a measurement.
{"formula": "C15H16INO", "space_group": "P-1", "property": "Bader charges", "method": {"name": "r²SCAN+rVV10, with Bader's analysis of the density", "program": "our DFT code", "known_error": "In our tests on over 100 crystals, our DFT code's and VASP's mean charges of an element differed by 0.01 e in the median, and by about 0.3 e at most, in perchlorates, where our DFT code's match a calculation with all the electrons."}, "notes": ["Sites are numbered by element in the order of the structure's list, and are given only where an element's atoms differ by 0.05 e or more.", "A Bader charge is not an oxidation state: in a salt it's usually smaller, and in an alloy it also counts how the atoms share the space.", "Our own script averages the atoms' charges, and gives any maximum of the density on a bond between two like atoms of a non-metal or metalloid to those atoms.", "The values leave out spin–orbit coupling.", "The remaining notes are on the crystal's structure and ground state.", "With spin–orbit coupling a gap in r²SCAN+rVV10 is usually too narrow, so it needn't be nearer the real one than the gap without."], "caution": "The crystal's structure or ground state is in some doubt; see the notes after the results.", "structure": {"cell": {"a": 7.239, "b": 8.272, "c": 11.809, "alpha": 89.82, "beta": 92.27, "gamma": 103.95}, "sites": [["C", "2i", -0.0126, 0.2373, 0.2226], ["C", "2i", 0.154, 0.6359, 0.6197], ["C", "2i", 0.1647, 0.7598, 0.7031], ["C", "2i", 0.1581, 0.3501, 0.223], ["C", "2i", 0.2094, 0.1229, 0.4914], ["C", "2i", 0.3043, 0.6393, 0.5513], ["C", "2i", 0.2975, 0.2142, 0.0696], ["C", "2i", 0.3338, 0.8857, 0.7136], ["C", "2i", 0.3116, 0.337, 0.1533], ["C", "2i", 0.3627, 0.5595, 0.8901], ["C", "2i", 0.3732, 0.6803, 0.9711], ["C", "2i", 0.4526, 0.2056, 0.0081], ["C", "2i", 0.4731, 0.7652, 0.5647], ["C", "2i", 0.4878, 0.8895, 0.6468], ["C", "2i", 0.4918, 0.414, 0.7481], ["H", "2i", 0.0399, 0.8687, 0.8349], ["H", "2i", 0.0284, 0.5339, 0.6101], ["H", "2i", 0.1195, 0.1533, 0.5559], ["H", "2i", 0.1455, 0.1286, 0.4066], ["H", "2i", 0.1828, 0.4553, 0.2804], ["H", "2i", 0.1625, 0.1261, 0.0537], ["H", "2i", 0.2329, 0.4653, 0.8695], ["H", "2i", 0.2309, -0.0019, 0.5058], ["H", "2i", 0.2486, 0.6843, 0.0181], ["H", "2i", 0.2975, 0.542, 0.489], ["H", "2i", 0.3433, 0.9838, 0.776], ["H", "2i", 0.3461, 0.339, 0.7506], ["H", "2i", 0.3832, 0.0128, 0.3401], ["H", "2i", 0.4067, 0.6615, 0.2312], ["H", "2i", 0.4392, 0.1105, 0.9433], ["H", "2i", 0.4843, 0.5356, 0.3366], ["O", "2i", 0.3865, 0.2456, 0.5042], ["N", "2i", 0.4845, 0.4493, 0.1694], ["I", "2i", 0.064, 0.8004, 0.2072]], "relaxed_in": "r²SCAN+rVV10", "starting_structure": "a measured one from the Crystallography Open Database"}, "values": {"mean_charges_e": {"C": 0.13, "H": 0.08, "O": -1.16, "N": -1.32, "I": -0.72}, "charges_of_unlike_sites_e": {"C1": -0.03, "C2": -0.04, "C3": 0.01, "C4": -0.02, "C5": 0.41, "C6": -0.02, "C7": 0.02, "C8": -0.04, "C9": 0.43, "C10": 0.43, "C11": 0.01, "C12": -0.02, "C13": 0.53, "C14": -0.03, "C15": 0.26, "H1": 0.07, "H2": 0.06, "H3": 0.07, "H4": 0.05, "H5": 0.07, "H6": 0.1, "H7": 0.15, "H8": 0.05, "H9": 0.12, "H10": 0.06, "H11": 0.05, "H12": 0.1, "H13": 0.1, "H14": 0.09, "H15": 0.07, "H16": 0.07}, "mean_basin_volumes_Å3": {"C": 10.4, "H": 6.3, "O": 14.5, "N": 10.5, "I": 57.3}}, "ground_state": {"method": "r²SCAN+rVV10", "program": "our DFT code", "energy_above_hull_meV_per_atom": 191, "magnetic_order": "none"}, "notes_on_the_results": {"notes": ["The remaining notes are on the crystal's structure and ground state.", "Its volume ends 7% smaller than in the measured structure from which it began. The calculation leaves out thermal and zero-point expansion.", "In our tests on crystals of molecules, so narrow a gap in r²SCAN+rVV10 was typically 25 to 40% narrower than HSE06's, which may itself be too narrow."]}, "run_times": {"this_property": ["Our DFT code, r²SCAN+rVV10 single point with Bader charges (68 atoms, 60 k-points): 57 s on 16 vCPUs (Intel Xeon)."]}}